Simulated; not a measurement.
{"formula": "BiSe2", "space_group": "C2/m", "property": "point defect", "of": {"defect": "Sb on Se's site", "site": ["Se", "4i", 0.3903, 0, 0.9299]}, "method": {"name": "r²SCAN+rVV10 supercell at one k-point, searched from several starting structures in PBEsol, corrected for its size, and set against HSE06's band edges", "program": "VASP 6.6.1, with our DFT code for the band edges and the permittivity, and pydefect 0.10.1 for the correction", "known_error": "Twenty-four acceptors' levels were 0.26 eV from measured ones on average, and mostly too deep; formation energies were 0.5 eV off for Schottky and Frenkel pairs, nearly all in halides, and a like calculation of neutral oxygen vacancies was 0.8 eV off."}, "notes": ["Charges from +3 to −1 were calculated, in a supercell of 48 atoms whose images lie 11.5 Å apart. There, at one mean-value k-point, away from Γ, VASP relaxed 19 defect structures with PBEsol, and then, with r²SCAN+rVV10, the best at each charge that the defect held. A relaxation stops, often at its first step in the second functional, once it is predicted to gain under 4 meV more in the first or 8 meV in the second, and that gain is counted. One that runs out of steps may have up to 50 meV left. The size correction (after Kumagai and Oba) uses a static permittivity of 13 to 93 by axis. Of two sites it is on the one that is lowest at a charge of −1, by 0.58 eV in PBEsol. Its other charges were started only there, and on another site its levels may differ.", "Only the nearest neighbours are listed, so longer bonds may be left out.", "The remaining notes are on the crystal's structure and ground state.", "The ground state's two gaps alone don't show whether spin–orbit coupling has inverted the bands.", "Without spin–orbit coupling, the gap in r²SCAN+rVV10 of a compound of Pb, Bi or Po can be far wider than the real one, as it is in PbTe and Bi₂Te₃.", "With spin–orbit coupling a gap in r²SCAN+rVV10 is usually too narrow, unless the bands are inverted, so it needn't be nearer the real one than the gap without."], "caution": "Some of these results are doubtful; see the notes after them.", "structure": {"cell": {"a": 11.213, "b": 4.103, "c": 8.035, "beta": 107.4}, "sites": [["Bi", "4i", 0.1013, 0, 0.3275], ["Se", "4i", 0.351, 0, 0.3911], ["Se", "4i", 0.3903, 0, 0.9299]], "relaxed_in": "r²SCAN+rVV10", "starting_structure": "a calculated one from the Alexandria database"}, "values": {"host_band_gap_eV": 1.03, "stable_charges": [3, -1], "further_charges_may_be_stable": true, "transition_levels": [{"charges": "+3/-1", "above_valence_band_eV": 0.5, "below_conduction_band_eV": 0.53}], "formation_energy_with_fermi_level_at_valence_band_top_eV": {"+3": 0.14, "+2": 1.11, "+1": 1.41, "-1": 2.15}, "formation_energy_with_fermi_level_in_mid_gap_eV": 1.63, "growth_for_these_energies": {"favours_the_defect": "most", "chemical_potentials_from_elements_at_0_K_eV": {"Sb": -0.73, "Se": 0.0}, "in_equilibrium_with": ["the phases into which the crystal would decompose, in its place", "elemental Se", "solid SbSe₂ (structure by analogy)"]}}, "ground_state": {"method": "r²SCAN+rVV10", "program": "our DFT code", "energy_above_hull_meV_per_atom": 37, "magnetic_order": "none"}, "notes_on_the_results": {"notes": ["Aligned by the mean electrostatic potential, HSE06's valence-band top lies 0.18 eV below r²SCAN+rVV10's, and its conduction-band bottom 0.08 eV above r²SCAN+rVV10's, whose gap is 0.77 eV with the supercell's settings. These values leave out spin–orbit coupling, which narrows the ground state's gap by 0.50 eV. Unless it is said below, a deep level stays put while those edges move, so its depth changes by that edge's shift.", "The level (+3/−1) is where those two charges cross, but the charge 0 may be stable between them, since the search for a trapped hole found only one that has at most a quarter of its orbital on any one atom, and whose depth this method can't give. Such a carrier can still be a small polaron that one atom shares with its neighbours. By r²SCAN or r²SCAN+rVV10, with the self-interaction taken out, most that we examined had over two thirds of their orbital on seven atoms. Whatever that state's energy, the charges +1 and −1 cross 0.37 eV above the valence-band top and 0.66 eV below the conduction-band bottom, so the acceptor level is at least that deep. The charge of +3 may not be stable at all, since the state at a charge of 0 may lie lower.", "At a charge of −1, it has 1 Se at 2.62 Å and 2 Bi at 2.97 Å, where Se had 1 Se at 2.38 Å and 2 Bi at 2.93 Å, and lies 0.3 Å off the site. At a charge of +3, it has 3 Se at 2.57 to 2.78 Å, where Se had 1 Se at 2.38 Å, and lies 1.7 Å off the site, and one Se atom has moved 1.5 Å towards the defect's site.", "At a charge of +1 it or the atoms near it can rearrange, but the best such structure that was found misses being stable by 0.26 eV where it comes nearest: it has 2 Se at 2.61 to 2.73 Å and 1 Bi at 3.01 Å, where Se had 1 Se at 2.38 Å and 1 Bi at 2.93 Å, and lies 1.0 Å off the site, and 2 Se atoms have moved 0.8 to 0.9 Å towards the defect's site.", "These energies put the crystal 37 meV per atom above its competing phases of other formulas, so it is taken as level with them, which narrows the chemical potentials' range or fixes them.", "These further numbers aren't settled. A state at a charge of 0 isn't counted, since a carrier might trap itself more deeply. If it is counted, then by r²SCAN+rVV10's own states, at +3, +2, +1, 0 and −1, the metastable (0/−1) lies 0.32 eV above the valence-band top, and (+3/−1) lies 0.50 eV above the valence-band top. At a charge of 0 the search for a trapped hole found one that is bound by 0.30 eV, but only 24% of it lies on its leading atom. The distortion that traps the hole costs 0.31 eV, so that its light would peak at 0.42 eV.", "The remaining notes are on the crystal's structure and ground state.", "The crystal's relaxation moved far from the starting structure.", "The crystal's relaxation began in space group P-1 with 6 atoms in the primitive cell, and ended within 0.03 Å of the higher symmetry of space group C2/m.", "Another structure of this formula, one from the Materials Project in space group C2/m too but with its atoms arranged differently, lies 22 meV per atom below the crystal."]}, "run_times": {"this_property": ["Our DFT code, r²SCAN single point, 2 runs (6 atoms): 9 s (64 k-points) and 16 s (216 k-points) on 4 vCPUs (AMD EPYC).", "Our DFT code, r²SCAN single point with band energies (6 atoms, 160 k-points, bands at 371 k-points): 13 s on 16 vCPUs (AMD EPYC).", "Our DFT code, r²SCAN single point with band energies, 4 runs (6 atoms, 160 k-points): from 15 s (bands at 45 k-points) to 19 s (bands at 15 k-points) on 4 vCPUs (AMD EPYC), summing to 71 s.", "Our DFT code, HSE06 single point with band energies (6 atoms, 105 k-points, bands at 8 k-points): 3.0 min on 16 vCPUs (AMD EPYC).", "Our DFT code, r²SCAN single point with band energies (6 atoms, 120 k-points, bands at 4 k-points): 11 s on 4 vCPUs (AMD EPYC).", "Our DFT code, r²SCAN DFPT Γ-point phonons, permittivity and Born charges with their ground state (6 atoms, 160 k-points, 972-point k-mesh for the density and further k-points of its own for the field's response): 88 s on 16 vCPUs (AMD EPYC).", "pydefect, finite-size charge corrections, 32 runs: 2 to 5 s each on 4 vCPUs, summing to 79 s.", "Its runs, timed or not, include those on the perfect crystal, and any on an element, but not those behind its hull of competing phases."]}}